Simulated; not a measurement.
{"formula": "InCrTaO6", "space_group": "P4_2nm", "property": "magnetocrystalline anisotropy and orbital moments", "method": {"name": "r²SCAN with spin–orbit coupling, in the projected form, by second variation, without the spins' canting", "program": "dft", "known_error": "Our tests hardly cover such a crystal, and so don't give its error. r²SCAN has no unique form for spins that can tilt. On 60 random magnets with small cells, in the DFT code but with older PAW data and coarser k-meshes, the spin–orbit part in its multicollinear form, which we trust less, differed from the projected form's by a median of 21%, and had the other sign for 6."}, "notes": ["The anisotropy is for 0 K, and includes the dipolar energy. We haven't tested the orbital moments against measurements.", "An element's sites are numbered as they come in the structure.", "The remaining notes are on the crystal's structure and ground state.", "r²SCAN+U can choose the wrong magnetic order, or give one to a crystal that really has none."], "caution": "Some of these results are doubtful; see the notes after them.", "structure": {"cell": {"a": 4.678, "c": 9.289}, "sites": [["In", "2a", 0, 0, 0], ["Cr", "2a", 0, 0, 0.3316], ["Ta", "2a", 0, 0, 0.6641], ["O", "4c", 0.1827, 0.1827, 0.4965], ["O", "4c", 0.2031, 0.2031, 0.1817], ["O", "4c", 0.215, 0.215, 0.8196]], "relaxed_in": "r²SCAN+U (U = 1 eV on Cr)", "starting_structure": "a calculated one from the Alexandria database"}, "values": {"anisotropy_constant_MJ_per_m3": -0.0012, "anisotropy_energy_meV_per_magnetic_atom": -0.0008, "easy_plane_at_right_angles_to": "c", "direction_is_clear_of_the_known_error": false, "spin_magnetisation_T": 0.23, "orbital_moments_μB": {"spins along c": {"Cr": -0.028, "Ta": -0.003}, "spins along a": {"Cr": -0.036, "Ta": -0.004}}}, "ground_state": {"method": "r²SCAN+U", "program": "dft", "energy_above_hull_meV_per_atom": 90, "magnetic_order": "ferromagnetic"}, "notes_on_the_results": {"notes": ["These values may be far off, even in sign, since it is an insulator whose Cr has 2 of one spin's d orbitals, and none of the other's, over 80% full.", "Spin–orbit coupling is added to the collinear state by second variation. In r²SCAN the spin moments within atomic spheres are Cr 1.73, O3 −0.06 μB. This calculation leaves out the U, so its moments and gap differ from the ground state's. Without spin–orbit coupling, and on a rough k-mesh, the gap is about 0.3 eV.", "The spins come out lying in the plane at right angles to c. Along c they cost 0.0008 meV per magnetic atom more, so K = −0.0012 MJ/m³, to within about 0.0002 from the k-points and their smearing. K is less than semilocal functionals usually miss by in an insulator, so which direction is easier isn't settled.", "In meV per magnetic atom, the energy along a less that along c is made of −0.0033 from spin–orbit coupling in second variation and +0.0025 from the dipolar fields between the atoms (without a sample's shape). Half the change in each element's spin–orbit energy is In +0.0021, Cr +0.0339, Ta −0.0396, O +0.0022. That splits what two elements cause together equally between them, and would add up to the first part if second order were exact.", "Orbital moments are means over a site's atoms, projected on orthogonalised (Löwdin) atomic orbitals, in second variation, and positive where parallel to the atom's spin.", "The anisotropy field 2|K|/M would be 0.0135 T, but no field, magnetic hardness or energy product is given as a value, since K's sign isn't settled.", "The elements' parts nearly cancel, so second variation may be far off a self-consistent result.", "The dipolar part is summed over the spin density of the run without spin–orbit coupling. It leaves out each atom's field on itself, taking an atom to be all the points that lie nearest to it. With touching spheres as the atoms, it would be +0.0033 meV per magnetic atom, in place of +0.0025.", "In its projected form, r²SCAN sees the spin density only along the direction that is being tested, so a tilt of the spins away from that direction has no exchange field. Symmetry lets the spins cant when they lie along some of these directions. The projected form leaves out the energy of that canting, which can exceed the whole anisotropy, and reverse its sign. Second variation in the multicollinear form, which includes canting but can also give an ion a false anisotropy, above all one of spin ½, would make the whole energy along a less that along c +0.059 meV per magnetic atom, in place of −0.001, and c the easiest direction.", "By the DFT code's own check, second variation's spin–orbit part may be off even in sign, through terms of higher order in the coupling or too coarse a k-mesh.", "The finest k-mesh has 512 points, with a smearing of 0.05 eV. The directions are compared by their free energies at that smearing. The PAW data and the cutoff, of 594 eV, are the defaults of the DFT code.", "The remaining notes are on the crystal's structure and ground state.", "In our tests on oxides of tetravalent or pentavalent Cr, so narrow a gap in r²SCAN with a U was typically a quarter of HSE06's. So it may be several times too narrow, though the only one that we could set against measurement was too wide."]}, "run_times": {"this_property": ["r²SCAN single point (18 atoms, 64 k-points, spin-polarised): 30 s on 4 vCPUs (Intel Xeon).", "NumPy and SciPy, dipolar sum over the spin density: 17 s on 4 vCPUs (Intel Xeon).", "r²SCAN single point with force-theorem magnetic anisotropy, continued from the converged state, 3 runs (18 atoms, 64 k-points, spin-polarised): from 75 s to 4.5 min (512-point k-mesh for the non-self-consistent bands) on 4 vCPUs (Intel Xeon), summing to 9.6 min.", "Together these used 42 vCPU-minutes."]}}